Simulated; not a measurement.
{"formula": "Cs2HgSiCl6", "space_group": "Fm-3m", "property": "spin–orbit splittings at the band edges", "method": {"name": "r²SCAN with spin–orbit coupling", "program": "dft", "known_error": "In our tests on 11 semiconductors with no atom heavier than tellurium, r²SCAN's split-off energies were typically 5% under the measured ones (in Carrier and Wei, arXiv:cond-mat/0403409), while its gaps are usually too narrow, and its spin splittings have had only one test against measurement (Sakano et al., arXiv:1205.3005)."}, "notes": ["The bands, and so the gap, were made self-consistent with spin–orbit coupling, with no atom moved.", "The crystal has an inversion, which with time reversal keeps every level twofold, so no band's spins are split.", "The remaining notes are on the crystal's structure and ground state.", "The gap of a halide in r²SCAN+rVV10 is typically 25 to 35% too narrow, by our tests."], "structure": {"cell": {"a": 10.689}, "sites": [["Cs", "8c", 0.25, 0.25, 0.25], ["Hg", "4a", 0, 0, 0], ["Si", "4b", 0.5, 0.5, 0.5], ["Cl", "24e", 0.2915, 0, 0]], "relaxed_in": "r²SCAN+rVV10", "starting_structure": "a calculated one from the Alexandria database"}, "values": {"r²SCAN_gap_without_the_coupling_eV": 2.34, "r²SCAN_gap_with_the_coupling_eV": 2.31, "valence_top_at": "X", "conduction_bottom_at": "L", "valence_spin_splitting_meV": 0, "valence_spin_splitting_coefficient_α_eV_Å": 0, "conduction_spin_splitting_meV": 0, "conduction_spin_splitting_coefficient_α_eV_Å": 0}, "ground_state": {"method": "r²SCAN+rVV10", "program": "dft", "energy_above_hull_meV_per_atom": 89, "magnetic_order": "none"}, "notes_on_the_results": {"notes": ["Without the coupling, neither edge is a threefold level that lies clear of the other bands, so no split-off energy is given."]}, "run_times": {"this_property": ["r²SCAN single point, 2 runs (10 atoms): 6 s (3×3×3 k-mesh) and 7 s (5×5×5 k-mesh) on 4 vCPUs (Intel Xeon).", "r²SCAN single point with band energies, 4 runs (10 atoms, 3×3×3 k-mesh): from 8 s (bands at 22 k-points) to 9 s (bands at 15 k-points) on 4 vCPUs (Intel Xeon), summing to 34 s.", "r²SCAN+SOC single point with band energies (10 atoms, 3×3×3 k-mesh, with a search for the band edges over many further k-points): 8 s on 16 vCPUs (Intel Xeon).", "Together these used 5.3 vCPU-minutes."]}}